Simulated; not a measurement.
{"formula": "K3IrO4", "space_group": "I4/mmm", "property": "Mössbauer parameters", "of": {"nucleus": "193Ir"}, "method": {"name": "r²SCAN", "program": "dft", "known_error": "These runs use the DFT code's usual PAW data, as the ground state did."}, "notes": ["The hyperfine field rests on the calculated magnetic order, leaves out its orbital and dipolar parts, which can be as large, and isn't given as a value. It has hardly been tested at this nucleus, and may be several times off.", "Spin–orbit coupling is left out, which can move the gradients at and beside Ir. In our tests it moved some heavy elements' by next to nothing, and Bi's in Bi₂Se₃ by over half.", "The gradients are those of the magnetic state, whose order, uneven filling of the orbitals or slight distortion can give a site a gradient or an asymmetry that the structure's symmetry forbids.", "The gradient at Ir depends on how its open d shell is filled, which spin–orbit coupling, left out here, can change. In our tests on four salts of Fe with nearly degenerate d orbitals, the splittings were mostly 1.6 to 3 times too large.", "The remaining notes are on the crystal's structure and ground state.", "The magnetic orders were compared without spin–orbit coupling, which is strong on Ir, and can change which is lowest.", "r²SCAN can choose the wrong magnetic order, or give one to a crystal that really has none."], "caution": "The crystal's structure or ground state is in some doubt; see the notes after the results.", "values": {"sites": {"Ir": {"isomer_shift_mm_per_s": 2.87, "quadrupole_splitting_mm_per_s": 4.12, "Vzz_1e21_V_per_m2": 26.7, "asymmetry": 0, "Vzz_axis": "along c", "contact_hyperfine_field_T": null}}}, "structure": {"cell": {"a": 6.299, "c": 7.078}, "sites": [["K", "2a", 0, 0, 0], ["K", "4d", 0, 0.5, 0.25], ["Ir", "2b", 0, 0, 0.5], ["O", "8h", 0.2924, 0.2924, 0]], "relaxed_in": "r²SCAN", "starting_structure": "a calculated one from the Alexandria database"}, "ground_state": {"method": "r²SCAN", "program": "dft", "energy_above_hull_meV_per_atom": 0, "magnetic_order": "ferromagnetic", "kind_of_order_is_decided_in_this_method": false}, "notes_on_the_results": {"notes": ["The parameters are for atoms at rest. Velocities are for the γ ray of 73 keV. The splitting has the sign of eQVzz, for the ground level's tabulated quadrupole moment Q of +751 mb (Stone, IAEA, INDC(NDS)-0833, 2021).", "At Ir the calculation gives a contact hyperfine field of −29.4 T, counted as positive along the crystal's net spin moment.", "By Löwdin's projections in the DFT code, Ir's d orbitals hold 6.86 electrons, and dxy + dx²−y² − (dxz + dyz)/2 − dz² is −1.16, with z along the axis of Vzz. These counts move charge from anions to cations, so they compare only between sites with like neighbours, and to about 0.03 electron. A positive imbalance makes Vzz more positive, but uneven p orbitals, which aren't counted, often outweigh it.", "The isomer shift is against Ir metal, from the density at the nucleus by a straight line that is fitted to the measured shifts of 7 sites. So few sites make the known error itself unsure, and five of them are complex ions, which we calculated in salts of our own choice.", "The remaining notes are on the crystal's structure and ground state.", "The magnetic order is undecided, since the lowest states are too close to rank with confidence.", "The gap depends on the order: in r²SCAN and on the same k-points, another state, with opposed spins and no net moment, has a gap that is 0.19 eV wider.", "Without a U, the gap in r²SCAN of a compound with moments on an open d shell can be several times too narrow.", "We don't give the band gap with spin–orbit coupling, which is in doubt."]}, "run_times": {"this_property": ["r²SCAN single point with electric field gradients (8 atoms, 360 k-points, spin-polarised): 42 s on 4 vCPUs (Intel Xeon).", "r²SCAN single point (8 atoms, 360 k-points, spin-polarised): 14 s on 4 vCPUs (AMD EPYC).", "Together these used 3.7 vCPU-minutes."]}}